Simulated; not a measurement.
{"formula": "La4PtSn3", "space_group": "Pmm2", "property": "electric field gradients and quadrupole couplings", "method": {"name": "r²SCAN", "program": "dft", "known_error": "These runs use the DFT code's usual PAW data, as the ground state did."}, "notes": ["The gradients are for atoms at rest. Vzz is the tensor's principal value of largest size. A coupling is the size of eQVzz/h, for the isotope's tabulated quadrupole moment Q (Stone, IAEA, INDC(NDS)-0833, 2021). A site's number counts its element's sites in the structure's order.", "Spin–orbit coupling is left out, which can move the gradients at and beside Pt and Sn. In our tests it moved some heavy elements' by next to nothing, and Bi's in Bi₂Se₃ by over half.", "We haven't compared a gradient at Pt with measurement, so the known error doesn't cover it.", "The gradients are those of the magnetic state, whose order, uneven filling of the orbitals or slight distortion can give a site a gradient or an asymmetry that the structure's symmetry forbids. Where it makes a site's atoms differ, the largest is given. An NQR line leaves out the hyperfine field of that order, which would split it."], "caution": "The crystal's structure or ground state is in some doubt; see the notes after the results.", "values": {"sites": {"La1": {"Vzz_1e21_V_per_m2": -4.04, "asymmetry": 0.22, "isotope": "139La", "quadrupole_coupling_size_MHz": 20.1, "highest_NQR_line_MHz": 4.29}, "La2": {"Vzz_1e21_V_per_m2": 11.8, "asymmetry": 0.11, "isotope": "139La", "quadrupole_coupling_size_MHz": 58.9, "highest_NQR_line_MHz": 12.6}, "La3": {"Vzz_1e21_V_per_m2": -0.49, "asymmetry": 0.62, "isotope": "139La", "quadrupole_coupling_size_MHz": 2.46, "highest_NQR_line_MHz": 0.507}, "La4": {"Vzz_1e21_V_per_m2": -4.94, "asymmetry": 0.11, "isotope": "139La", "quadrupole_coupling_size_MHz": 24.6, "highest_NQR_line_MHz": 5.27}, "Pt": {"Vzz_1e21_V_per_m2": 20.2, "asymmetry": 0.16, "Vzz_axis": "along b"}, "Sn1": {"Vzz_1e21_V_per_m2": -18.0, "asymmetry": 0.16}, "Sn2": {"Vzz_1e21_V_per_m2": -9.33, "asymmetry": 0.58}, "Sn3": {"Vzz_1e21_V_per_m2": -16.2, "asymmetry": 0.2}}}, "structure": {"cell": {"a": 4.54, "b": 4.572, "c": 11.824}, "sites": [["La", "1a", 0, 0, 0], ["La", "1b", 0, 0.5, 0.4673], ["La", "1c", 0.5, 0, 0.7019], ["La", "1d", 0.5, 0.5, 0.2108], ["Pt", "1a", 0, 0, 0.2551], ["Sn", "1b", 0, 0.5, 0.7573], ["Sn", "1c", 0.5, 0, 0.4194], ["Sn", "1d", 0.5, 0.5, 0.927]], "relaxed_in": "r²SCAN", "starting_structure": "a guess, made by putting other elements into a known structure and scaling its cell"}, "ground_state": {"method": "r²SCAN", "program": "dft", "energy_above_hull_meV_per_atom": 67, "magnetic_order": "ferromagnetic", "kind_of_order_is_decided_in_this_method": false}, "notes_on_the_results": {"notes": ["By Löwdin's projections in the DFT code, Pt's d orbitals hold 9.01 electrons, and dxy + dx²−y² − (dxz + dyz)/2 − dz² is −0.05, with z along the axis of Vzz. These counts move charge from anions to cations, so they compare only between sites with like neighbours, and to about 0.03 electron. A positive imbalance makes Vzz more positive, but uneven p orbitals, which aren't counted, often outweigh it.", "The gradient at Pt is what is left of large parts that cancel.", "At La1, La2, La3, La4, Sn1, Sn2 and Sn3, a coarser mesh of k-points may change the gradient by up to a quarter, or by 0.04 × 10²¹ V/m² where it is small.", "The remaining notes are on the crystal's structure and ground state.", "The magnetic order is undecided, since the lowest states are too close to rank with confidence. DFT often gives a metal weak moments that the real one lacks, so this one's may not be real."]}, "run_times": {"this_property": ["r²SCAN single point with electric field gradients (8 atoms, 1,560 k-points, spin-polarised): 3.2 min on 16 vCPUs (Intel Xeon).", "r²SCAN single point with electric field gradients on a coarser k-mesh as a check (8 atoms, 792 k-points, spin-polarised): 3.9 min on 16 vCPUs (Intel Xeon).", "r²SCAN single point (8 atoms, 384 k-points, spin-polarised): 83 s on 16 vCPUs (AMD EPYC).", "Together these used 2.3 vCPU-hours."]}}